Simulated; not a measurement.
{"formula": "C6H15BrN2O4", "space_group": "P2_1", "property": "band gap", "method": {"name": "HSE06, without phonons or spin–orbit coupling, but for the values that name the coupling", "program": "dft", "known_error": "In our tests on crystals of molecules or rare-gas atoms, HSE06's gap was 2 to 4.6 eV narrower than our G₀W₀'s and 3.8 narrower than one measured band gap, though 0.3 above one edge of absorption."}, "values": {"band_gap_eV": 6.63, "gap_type": "direct", "valence_top_at": "Γ", "conduction_bottom_at": "Γ", "least_direct_gap_eV": 6.63, "band_gap_with_spin_orbit_eV": 6.62}, "structure": {"cell": {"a": 9.123, "b": 5.158, "c": 11.088, "beta": 91.1}, "sites": [["C", "2a", 0.1182, 0.0384, 0.3869], ["C", "2a", 0.1166, 0.0037, 0.8859], ["C", "2a", 0.2761, 0.9729, 0.3601], ["C", "2a", 0.2692, 0, 0.9432], ["C", "2a", 0.2974, 0.7023, 0.3086], ["C", "2a", 0.2959, 0.2356, 0.0233], ["H", "2a", 0.0519, 0.0183, 0.305], ["H", "2a", 0.0357, 1.0065, 0.9568], ["H", "2a", 0.0745, 0.9094, 0.4556], ["H", "2a", 0.1005, 0.1751, 0.8293], ["H", "2a", 0.1104, 0.2383, 0.4187], ["H", "2a", 0.0978, 0.8312, 0.8308], ["H", "2a", 0.2208, 0.4651, 0.1764], ["H", "2a", 0.285, 0.826, 0.998], ["H", "2a", 0.3177, 0.1094, 0.2938], ["H", "2a", 0.351, 0.8527, 0.5307], ["H", "2a", 0.3485, 0.174, 0.5138], ["H", "2a", 0.3804, 0.1596, 0.7982], ["H", "2a", 0.3708, 0.8362, 0.7941], ["H", "2a", 0.4794, 0.9984, 0.4478], ["H", "2a", 0.4864, -0.0175, 0.894], ["O", "2a", 0.2062, 0.6542, 0.2212], ["O", "2a", 0.2176, 0.2422, 0.1164], ["O", "2a", 0.3943, 0.5564, 0.3475], ["O", "2a", 0.3883, 0.401, 0.9933], ["N", "2a", 0.37, 0.0016, 0.4702], ["N", "2a", 0.3845, -0.0056, 0.85], ["Br", "2a", 0.2962, 0.5065, 0.6546]], "relaxed_in": "r²SCAN+rVV10", "starting_structure": "a measured one from the Crystallography Open Database"}, "ground_state": {"method": "r²SCAN+rVV10", "program": "dft", "energy_above_hull_meV_per_atom": 99, "band_gap_eV": 5.43, "magnetic_order": "none"}, "notes_on_the_results": {"notes": ["The gap with spin–orbit coupling is HSE06's, less the 0.01 eV that the coupling takes from the gap in r²SCAN on this structure.", "The remaining notes are on the crystal's structure and ground state.", "Its volume ends 5% smaller than in the measured structure from which it began. The calculation leaves out thermal and zero-point expansion."]}, "run_times": {"this_property": ["HSE06 single point with band energies (56 atoms, 12 k-points, bands at 5 k-points): 32 s on 16 vCPUs (AMD EPYC).", "r²SCAN single point, 2 runs (56 atoms): 16 s (24 k-points) and 19 s (84 k-points) on 16 vCPUs.", "r²SCAN single point with band energies, 2 runs (56 atoms, 24 k-points): 21 s (bands at 56 k-points) and 22 s (bands at 42 k-points) on 16 vCPUs (AMD EPYC).", "r²SCAN+SOC single point with band energies (56 atoms, 24 k-points, with a search for the band edges over many further k-points): 1.8 min on 16 vCPUs (Intel Xeon).", "Together these used 58 vCPU-minutes.", "Of these, the runs added for a study of the band edges with spin–orbit coupling (methods run: r²SCAN, r²SCAN+SOC) used 49 vCPU-minutes.", "A calculation may also rest on runs that weren't added for it."]}}